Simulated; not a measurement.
{"formula": "CaSmCuO3Cl", "space_group": "P4/nmm", "property": "magnetic ground state among collinear orders", "method": {"name": "r²SCAN+U (U = 3 eV on Cu)", "program": "our DFT code", "known_error": "It can choose the wrong order, or give one to a crystal that really has none, and on three antiferromagnets of divalent Cu in our tests, r²SCAN with a U made the strongest coupling 1.3 to 1.9 times the measured one. Its competing phases and elements may have used one too. Put on one zero, their energies agreed within 0.13 meV per atom in nine of ten, but about one magnetic run in fifty ended in another state."}, "notes": ["The moments are spins alone, and a site's is that within a sphere whose radius is about 0.4 of its atom's shortest bond.", "Sm is calculated as trivalent, with its 4f electrons held in the core, so their moment and levels are left out. Its PAW file is pslibrary's, regenerated with an added f projector that was set by agreement with VASP.", "Sm's empty 4f level may really lie below the conduction band, and narrow the gap.", "In our tests on ten oxides and oxychlorides of divalent Cu, the gap in r²SCAN with a U missed measured ones by 0.4 eV on average, and was from 1.0 too narrow to 0.4 too wide."], "caution": "Some of these results are doubtful; see the notes after them.", "structure": {"origin_choice": 2, "cell": {"a": 3.894, "c": 13.479}, "sites": [["Ca", "2c", 0.25, 0.25, 0.3369], ["Sm", "2c", 0.25, 0.25, 0.0894], ["Cu", "2c", 0.25, 0.25, 0.7769], ["O", "2a", 0.75, 0.25, 0], ["O", "4f", 0.75, 0.25, 0.2244], ["Cl", "2c", 0.25, 0.25, 0.576]], "relaxed_in": "r²SCAN+U (U = 3 eV on Cu)", "starting_structure": "a calculated one from the Materials Project"}, "values": {"magnetic_order_without_4f_moments": "antiferromagnetic", "kind_of_order_is_decided_in_this_method": true, "net_moment_without_4f_moments_μB_per_formula_unit": 0.0, "site_moments_without_4f_moments_μB": {"Cu": [0.58, -0.58]}, "list_of_orders": [{"order": "the ground state's order (spins opposed in all of the Cu–Cu pairs at 3.89 Å, half at 6.62 Å and half at 7.96 Å)", "energy_meV_per_magnetic_atom": -172}, {"order": "spins opposed in half of the Cu–Cu pairs at 3.89 Å, half at 6.62 Å and half at 7.96 Å", "energy_meV_per_magnetic_atom": -72}, {"order": "spins opposed in none of the Cu–Cu pairs at 3.89 Å, all at 6.62 Å and all at 7.96 Å", "energy_meV_per_magnetic_atom": 0.0}, {"order": "spins opposed in none of the Cu–Cu pairs at 3.89 Å, none at 6.62 Å and all at 7.96 Å", "energy_meV_per_magnetic_atom": 0.0}, {"order": "parallel spins (0.4 μB on Cu)", "energy_meV_per_magnetic_atom": 0}]}, "ground_state": {"method": "r²SCAN+U", "program": "our DFT code", "energy_above_hull_meV_per_atom": 0}, "notes_on_the_results": {"notes": ["By their coarse meshes of k-points, the list's energies can be several meV off.", "Spins are opposed in all of the Cu–Cu pairs at 3.89 Å and in none at 5.51 Å. The spins form alternating (110) layers, 2.8 Å apart. The pairs that O bridges at over 140° are Cu–O–Cu at 3.89 Å (179°), all opposed.", "This is the lowest state found from seven collinear starts. The list's distances and energies, per Cu, are from rougher runs with fewer k-points, on the structure relaxed from parallel spins. With the full k-points, and relaxed only where that promised a gain, this state lies 174 meV per Cu below parallel spins. Relaxing this order promised next to no gain, so its structure is the one to which the parallel start relaxed. The list leaves out further states, from 0.0 up. In the list, the states at 0.0 and 0 are metals.", "The electrons with a U may settle in several states, and this is the lowest that a search found in this cell."]}}